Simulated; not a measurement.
{"formula": "EuIrGa2", "space_group": "Cmcm", "property": "orbital make-up of the electronic states", "method": {"name": "r²SCAN, with Löwdin's projections of the states", "program": "our DFT code", "known_error": "In our tests on 61 crystals, our DFT code and VASP agreed within 0.05 eV on a centre and 1 point on a share nine times in ten, but another choice of orbitals often changes a share by 10 to 60% of itself, and typically moves a centre by 0.1 eV, or by 0.3 for an early metal's d and 0.7 for a metal's p."}, "notes": ["Our DFT code projects the states on free atoms' orbitals, made orthogonal by Löwdin's method, and our own script averages over energy, so counts and shares are approximate.", "A shell's centre is the mean energy of the middle 80% of its filled states, over all its element's atoms, and its marks are the means around their 10% and 90% points. Its count includes its share of the bonds, so a formally empty shell has one too.", "Energies are from the Fermi level, and states are counted down to −12 eV, or −17 for Eu 5d, Ga 4s and Ga 4p. A shell may have gaps between its marks, so its centre is a mean and needn't be a level. Weight in a distant band can pull a mark far out, and the centre too.", "Densities of states are of both spins, and are converged to about 5%, except beside narrow peaks and in dips. Those at the Fermi level are averaged over about 0.1 eV, so beside a steep edge they take in its tail.", "The rest of the states lies in shells that aren't named, such as most elements' outer s, or in no orbital, as between the atoms. Most metals' empty p shells aren't projected on, so their neighbours' counts and shares take in part of that weight.", "The d shell of Eu is wide enough to take in part of the neighbours' states, so its weight in the filled states and at the Fermi level can be too high.", "These states are calculated without spin–orbit coupling, which would split Eu 4f and Ir 5d.", "The remaining notes are on the crystal's structure and ground state.", "r²SCAN puts Eu's filled 4f levels too high, which narrows the gap of a compound of divalent Eu or closes it, and its volume can be 5% too small. It also binds trivalent Eu too weakly, by about 0.6 eV for each Eu atom beyond its usual error, in our test against measurement.", "r²SCAN can choose the wrong magnetic order in a metal."], "values": {"filled_shells": {"Eu 5d": {"electrons_per_atom": 1.7, "centre_eV": -3.12, "lower_mark_eV": -7.5, "upper_mark_eV": -0.4}, "Eu 4f": {"electrons_per_atom": 6.8, "centre_eV": -0.37, "lower_mark_eV": -0.6, "upper_mark_eV": -0.2}, "Ir 5d": {"electrons_per_atom": 8.1, "centre_eV": -2.71, "lower_mark_eV": -4.7, "upper_mark_eV": -1.2}, "Ga 4s": {"electrons_per_atom": 1.1, "centre_eV": -6.63, "lower_mark_eV": -9.1, "upper_mark_eV": -2.3}, "Ga 4p": {"electrons_per_atom": 2.0, "centre_eV": -3.09, "lower_mark_eV": -7.1, "upper_mark_eV": -0.5}}, "states_at_the_fermi_level_per_eV_per_atom": 0.76, "mean_states_per_eV_per_atom_in_ranges_from_the_fermi_level": {"−1.5 to 0 eV": 1.64, "−0.3 to 0 eV": 1.86, "0 to 0.3 eV": 0.59, "0 to 1.5 eV": 0.43}, "shares_at_the_fermi_level_percent": {"Eu 4f": 34, "Ga 4p": 28, "Ir 5d": 16, "Eu 5d": 14, "Ga 4s": 3, "the rest": 4}, "states_at_the_fermi_level_per_eV_per_atom_of_its_element": {"Eu 5d": 0.44, "Eu 4f": 1.03, "Ir 5d": 0.48, "Ga 4s": 0.047, "Ga 4p": 0.43}}, "structure": {"cell": {"a": 4.129, "b": 10.734, "c": 7.237}, "sites": [["Eu", "4c", 0, 0.0602, 0.25], ["Ir", "4c", 0, 0.7848, 0.25], ["Ga", "8f", 0, 0.3382, 0.0544]], "relaxed_in": "r²SCAN", "starting_structure": "a calculated one from the Alexandria database"}, "ground_state": {"method": "r²SCAN", "program": "our DFT code", "energy_above_hull_meV_per_atom": 17, "magnetic_order": "ferromagnetic"}, "notes_on_the_results": {"notes": ["Within 1.5 eV of the Fermi level the density of states, per eV and atom and averaged over about 0.1 eV, is highest (6.25) at −0.35 eV. It stays above half of that from −0.47 to −0.23 eV. Within 1.5 eV of the Fermi level it is lowest (0.25) at +1.35 eV."]}, "run_times": {"this_property": ["Our DFT code, r²SCAN single point with density of states (8 atoms, 405 k-points, 2,601-point k-mesh for the density of states, spin-polarised): 50 s on 16 vCPUs (Intel Xeon)."]}}